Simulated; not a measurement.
{"formula": "SrMg2As2", "space_group": "P-3m1", "property": "point defect", "of": {"defect": "La on Sr's site"}, "method": {"name": "r²SCAN+rVV10 supercell at one k-point, searched from several starting structures in PBEsol, corrected for its size, and set against HSE06's band edges", "program": "VASP 6.6.1, with our DFT code for the band edges and the permittivity, and pydefect 0.10.1 for the correction"}, "notes": ["Charges from +1 to −1 were calculated, in a supercell of 50 atoms whose images lie 10.6 Å apart. There, at one mean-value k-point, away from Γ, VASP relaxed ten defect structures with PBEsol, and then, with r²SCAN+rVV10, the best at each charge that the defect held. A relaxation stops, often at its first step in the second functional, once it is predicted to gain under 4 meV more in the first or 8 meV in the second, and that gain is counted. One that runs out of steps may have up to 50 meV left. The size correction (after Kumagai and Oba) uses a static permittivity of 12.4 to 14.2 by axis.", "Only the nearest neighbours are listed, so longer bonds may be left out.", "The remaining notes are on the crystal's structure and ground state.", "The gap in r²SCAN+rVV10 is typically 20 to 30% too narrow, by our tests."], "caution": "Some of these results are doubtful; see the notes after them.", "values": {"host_band_gap_eV": 1.95, "stable_charges": [1, 0], "further_charges_may_be_stable": true, "transition_levels": [{"charges": "+1/0", "above_valence_band_eV": 1.92, "below_conduction_band_eV": 0.03, "kind": "shallow donor"}], "formation_energy_with_fermi_level_at_valence_band_top_eV": {"+1": -1.46, "0": 0.46}, "formation_energy_with_fermi_level_in_mid_gap_eV": -0.49, "growth_for_these_energies": {"favours_the_defect": "most", "chemical_potentials_from_elements_at_0_K_eV": {"La": -1.72, "Sr": -1.9}, "in_equilibrium_with": ["elemental Mg", "solid Mg₃As₂ from the Materials Project", "solid LaAs from the Materials Project"]}}, "structure": {"cell": {"a": 4.401, "c": 7.385}, "sites": [["Sr", "1a", 0, 0, 0], ["Mg", "2d", "1/3", "2/3", 0.3715], ["As", "2d", "1/3", "2/3", 0.738]], "relaxed_in": "r²SCAN+rVV10", "starting_structure": "a calculated one from the Materials Project"}, "ground_state": {"method": "r²SCAN+rVV10", "program": "our DFT code", "energy_above_hull_meV_per_atom": 0, "magnetic_order": "none"}, "notes_on_the_results": {"notes": ["Aligned by the mean electrostatic potential, HSE06's valence-band top lies 0.21 eV below r²SCAN+rVV10's, and its conduction-band bottom 0.06 eV above r²SCAN+rVV10's, whose gap is 1.68 eV with the supercell's settings. Unless it is said below, a deep level stays put while those edges move, so its depth changes by that edge's shift.", "The level (+1/0) is shallow: no deeper state of its electron was found by a search that began in PBEsol, and a hydrogen-like model with a calculated band mass of 0.38 free-electron masses binds it by roughly 0.03 eV.", "At a charge of +1, it has 6 As at 3.13 Å and 6 Mg at 3.75 Å, where Sr had 6 As at 3.19 Å and 6 Mg at 3.74 Å.", "Where La has a partly filled d or f shell, its levels are less sure, since r²SCAN misplaces such a shell. At a charge of −1 the extra electrons spread widely from each of the search's usual starting structures that settled in PBEsol, whose conduction band lies too low. So four distorted starting structures were relaxed again at a k-point where that band lies 0.41 eV higher. None gave a settled structure with those electrons localised in the gap. A DX centre isn't ruled out.", "With the Fermi level less than 1.46 eV above the valence-band top its energy is below zero, so it would form until it had pushed the Fermi level back."], "on_the_method": {"known_error": "Twenty donors' levels were 0.15 eV from measured ones on average, but the seven deeper than 0.1 eV were 0.4 off and the worst 1.4; formation energies were 0.5 eV off for Schottky and Frenkel pairs, nearly all in halides, and a like calculation of neutral oxygen vacancies was 0.8 eV off."}}, "run_times": {"this_property": ["Our DFT code, r²SCAN single point, 2 runs (5 atoms): 6 s (75 k-points) and 7 s (375 k-points) on 4 vCPUs (AMD EPYC).", "Our DFT code, r²SCAN single point with band energies, 2 runs (5 atoms, 75 k-points): 7 s (bands at 25 k-points) and 9 s (bands at 69 k-points) on 4 vCPUs (AMD EPYC).", "Our DFT code, HSE06 single point with band energies (5 atoms, 75 k-points, bands at 4 k-points): 20 s on 16 vCPUs (AMD EPYC).", "Our DFT code, r²SCAN single point with band energies (5 atoms, 196 k-points, bands at 4 k-points): 6 s on 4 vCPUs (AMD EPYC).", "Our DFT code, r²SCAN DFPT Γ-point phonons, permittivity and Born charges with their ground state (5 atoms, 144 k-points, 320-point k-mesh for the density and further k-points of its own for the field's response): 20 s on 16 vCPUs (AMD EPYC).", "pydefect, finite-size charge corrections, 9 runs: 2 to 3 s each on 4 vCPUs (AMD EPYC), summing to 20 s.", "Its runs, timed or not, include those on the perfect crystal, and any on an element, but not those behind its hull of competing phases."]}}